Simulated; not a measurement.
{"material": "amorphous Ge₂₃Se₄₇Te₃₀", "nominal_atomic_percent": {"Ge": 23.0, "Se": 47.0, "Te": 30.0}, "how_its_cells_were_made": "A learned potential (a NEP) cooled 6 melts of about 100 atoms (starting temperature 1200 K) at 0.7 K/ps, under 0.3 GPa, and another, PET-MAD, annealed them. VASP, in r²SCAN+rVV10 without spin, then relaxed each glass's atoms and volume at 0 K. The melts were cooled under a load, which was chosen to bring six trial glasses near their measured densities. So fast a quench leaves more disorder than a real glass has, and the composition may really crystallise or unmix.", "cell": "Number 4 of 6. One cell's values scatter about the glass's.", "atoms_in_the_cell": {"Ge": 23, "Se": 47, "Te": 30}, "structure": {"method": "A learned potential's quench, last relaxed in r²SCAN+rVV10 by our DFT code.", "cubic_cell_side_angstrom": 14.891, "positions_angstrom": {"Ge": [[0.09, 0.5, 13.38], [5.13, 11.15, 7.42], [3.63, 0.58, 13.77], [6.2, 1.91, 11.6], [3.49, 7.9, 13.74], [12.64, 13.24, 3.83], [5.59, 6.0, 5.58], [13.16, 10.23, 1.92], [12.49, 5.79, 9.7], [6.92, 8.61, 7.91], [9.53, 14.55, 5.13], [9.76, 10.33, 0.51], [9.94, 14.06, 1.5], [14.24, 8.13, 4.8], [8.87, 3.86, 13.08], [13.43, 2.66, 11.37], [9.75, 10.14, 9.66], [8.61, 2.29, 9.3], [6.3, 10.17, 13.68], [11.79, 7.81, 7.41], [1.78, 3.16, 0.7], [6.59, 11.27, 10.46], [2.75, 7.28, 5.98]], "Se": [[0.81, 6.29, 5.03], [5.43, 8.3, 12.43], [5.97, 12.26, 12.68], [5.7, 3.82, 10.33], [7.87, 0.52, 10.69], [4.52, 7.84, 4.49], [14.74, 8.59, 2.53], [14.35, 12.09, 0.99], [1.44, 5.49, 1.03], [12.91, 14.22, 13.31], [14.55, 2.08, 0.27], [12.77, 13.21, 9.72], [2.68, 2.1, 2.65], [7.31, 10.53, 6.61], [11.78, 9.05, 0.38], [0.56, 1.48, 11.3], [12.03, 6.22, 12.0], [9.72, 3.76, 10.85], [8.69, 13.19, 3.29], [1.8, 7.12, 12.21], [10.55, 6.04, 8.37], [8.78, 0.95, 0.39], [6.4, 4.27, 4.26], [13.58, 3.73, 9.3], [6.6, 3.09, 8.22], [13.82, 7.46, 8.63], [7.53, 6.63, 6.8], [4.68, 9.08, 8.64], [5.12, 14.74, 0.58], [8.64, 9.48, 13.48], [4.47, 0.27, 11.59], [11.7, 13.75, 5.94], [7.17, 6.34, 0.54], [14.64, 9.96, 6.22], [1.82, 13.91, 13.95], [10.34, 2.19, 7.78], [12.02, 14.89, 2.21], [3.81, 5.49, 7.11], [3.17, 2.89, 13.71], [8.23, 8.34, 9.9], [6.74, 3.01, 13.67], [12.0, 7.39, 5.08], [8.89, 12.26, 10.01], [9.87, 12.53, 14.6], [11.75, 11.04, 3.62], [5.33, 12.91, 8.99], [10.88, 10.02, 7.53]], "Te": [[5.93, 0.29, 5.43], [2.01, 13.21, 9.09], [10.76, 2.48, 14.61], [2.04, 0.62, 5.7], [5.24, 12.93, 4.01], [8.56, 3.42, 5.98], [3.91, 6.1, 0.71], [10.91, 4.64, 1.73], [13.31, 4.39, 13.35], [0.28, 13.03, 3.22], [7.83, 14.08, 7.04], [5.1, 1.96, 2.01], [5.25, 10.12, 1.17], [13.43, 10.73, 9.74], [8.3, 9.89, 2.63], [14.43, 13.69, 7.85], [0.54, 10.98, 11.81], [9.0, 6.39, 13.61], [8.29, 7.14, 2.67], [0.64, 3.0, 5.87], [3.36, 11.63, 5.56], [13.28, 4.18, 2.94], [2.89, 0.8, 8.31], [1.92, 9.23, 7.52], [9.77, 2.01, 3.97], [12.89, 2.48, 5.17], [11.54, 9.81, 11.54], [14.88, 8.64, 13.08], [11.52, 0.87, 11.74], [2.71, 10.11, 14.85]]}}, "density": {"method": "The volume that VASP's r²SCAN+rVV10 gave after the learned potential's quench.", "known_error": "It was about 4% under the measured density in 32 chalcogenide glasses and films.", "g_per_cm3": 4.63}, "thermal_conductivity": {"method": "Calculated by the harmonic theory of Allen and Feldman, in r²SCAN+rVV10 without spin, by our plane-wave PAW DFT code. That relaxed the cell's atoms again at its volume, to 0.003 eV/Å, and found its force constants by perturbation theory, at 300 eV and Γ. They were interpolated to 4×4×4 wavevectors, with the long-ranged forces of the Born charges. A mode's diffusivity sums its couplings to the others by the heat flux, and we gave that sum's delta function a Gaussian's standard deviation of 0.34 meV, which is four spacings of the lower half of the modes. The modes have Bose–Einstein statistics, and the structure is frozen at every temperature. Anharmonicity, the long free paths of sound waves, any electrons' heat and a film's interfaces are left out.", "known_error": "It usually reads low, and it failed its check on changes. For about 35 chalcogenide glasses and films at room temperature, it gave a median of about 0.75 of the measured value, and 0.6 to 1.15 for eight in ten. Most bulk selenides read about 0.7, as did Ge₂Sb₂Te₅, the best-measured film, while one laboratory's films and two Te-rich glasses mostly read high. It followed the changes among bulk Ge–Ga–Se glasses, but among like tellurides it did worse than assuming none. Other temperatures are unchecked, and many such glasses soften or crystallise below 600 K.", "at_300_k_w_per_m_k": 0.113, "along_x_y_and_z_at_300_k_w_per_m_k": [0.131, 0.109, 0.0991], "by_temperature_w_per_m_k": {"100 K": 0.104, "150 K": 0.109, "200 K": 0.111, "250 K": 0.113, "300 K": 0.113, "400 K": 0.114, "500 K": 0.114, "600 K": 0.114}}, "dielectric_response": {"method": "Perturbation theory in r²SCAN+rVV10 by our DFT code, on one shifted k-point, with the ions' part from the harmonic modes at Γ. One soft mode can dominate that part in a cell.", "known_error": "These weren't checked against measurements, and defect levels in a quenched cell's gap can inflate them. In 99 chalcogenide cells the electronic constant was a median 6% above that of a method in VASP, and the static one 9%.", "electronic_dielectric_constant": 8.45, "static_dielectric_constant": 12.3, "mean_born_charges_e": {"Ge": 2.31, "Se": -1.31, "Te": 0.28}}, "run_times": ["r²SCAN+rVV10 relaxation, perturbation theory with a field and Allen–Feldman sums in our DFT code (100 atoms): 3,204 s on 16 vCPUs (AMD EPYC)."]}